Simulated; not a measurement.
{"formula": "PbZrCl6", "space_group": "C2/m", "property": "refractive index and optical absorption", "method": {"name": "r²SCAN with spin–orbit coupling, by independent particles, with the shift that would give HSE06's gap without the coupling, and without excitons, local fields or phonons", "program": "dft", "known_error": "In our tests it missed 15 measured gaps of compounds of Tl, Pb or Bi by 0.4 eV on average, mostly too low, and eight refractive indices were 4% too high."}, "notes": ["Each transition is smeared by 0.1 eV, which limits how well an onset is placed.", "Local fields would lower the index and the absorption most for light polarised perpendicular to its layers. In our tests on four layered semiconductors, that index less the one within the layers was 0.2 to 0.6 too high, so a large birefringence may be half the real one, and a small one many times too small or of the wrong sign.", "In our tests on five halides of Tl or Pb, HSE06's gap with the coupling was 0.4 to 1.0 eV narrower than the measured one.", "The remaining notes are on the crystal's structure and ground state.", "The gap of a halide in r²SCAN+rVV10 is typically 25 to 35% too narrow, by our tests.", "With spin–orbit coupling a gap in r²SCAN+rVV10 is usually too narrow, so it needn't be nearer the real one than the gap without."], "values": {"refractive_index_at_long_wavelengths": 2.0, "electronic_permittivity": 4.02, "refractive_index_at_589_nm": 2.08, "refractive_index_at_589_nm_by_polarisation": {"along b": 1.98, "at 24° from c": 2.09, "at 39° from a": 2.18}, "birefringence_at_long_wavelengths": 0.162, "birefringence_at_589_nm": 0.204, "abbe_number": 16, "onset_of_direct_absorption_at_1_per_μm_eV": 3.83, "onset_above_band_gap_eV": 0.0, "onset_of_direct_absorption_at_10_per_μm_eV": 3.99, "direct_absorption_at_589_nm_per_μm": 0, "efficiency_of_an_ideal_solar_cell_0.5_μm_thick_by_direct_absorption_percent": 0.2}, "structure": {"cell": {"a": 6.787, "b": 10.642, "c": 6.548, "beta": 105.49}, "sites": [["Pb", "2a", 0, 0, 0], ["Zr", "2d", 0, 0.5, 0.5], ["Cl", "4i", 0.2423, 0, 0.7021], ["Cl", "8j", 0.1977, 0.3358, 0.7375]], "relaxed_in": "r²SCAN+rVV10", "starting_structure": "a calculated one from the Alexandria database"}, "ground_state": {"method": "r²SCAN+rVV10", "program": "dft", "energy_above_hull_meV_per_atom": 30, "magnetic_order": "none"}, "notes_on_the_results": {"notes": ["Every transition is moved up by 0.67 eV, which without the coupling would make the least direct gap 4.09 eV, as in HSE06. The coupling narrows r²SCAN's least direct gap by 0.26 eV, to 3.16 eV, which the shift makes 3.83 eV. The band gap is taken as 3.83 eV too, since the change in r²SCAN's would leave the one in HSE06 at 3.85 eV, above that direct gap.", "Some polarisation reaches 1 per μm at 3.83 eV, and at 4.00 eV all of them do, a spread of 0.16 eV. The first polarisation lies at 35° from a and the last along b, 90° apart.", "Up to 11 eV, the mean ε₂, smoothed by 0.1 eV, has peaks of 6.4 at 5.4 eV and 3.9 at 7.9 eV.", "Without the coupling, by the same functional and shift, absorption would reach 1 per μm at 4.09 eV, which is 0.03 eV above its band gap of 4.06 eV; the spread between polarisations would be 0.50 eV; the index at 589 nm would be 2.06; the Abbe number would be 18.5; a film's efficiency would be 0.0%."]}, "run_times": {"this_property": ["r²SCAN single point, 2 runs (8 atoms): 6 s (180 k-points) and 7 s (45 k-points) on 4 vCPUs.", "r²SCAN single point with band energies, 3 runs (8 atoms, 45 k-points): from 5 s (bands at 15 k-points) to 18 s (bands at 102 k-points) on 4 vCPUs, summing to 32 s.", "HSE06 single point with band energies (8 atoms, 3×3×3 k-mesh, bands at 8 k-points): 13 s on 16 vCPUs (Intel Xeon).", "r²SCAN+SOC single point with band energies (8 atoms, 45 k-points, with a search for the band edges over many further k-points): 9 s on 16 vCPUs (Intel Xeon).", "r²SCAN+SOC single point with independent-particle optics (8 atoms, 84 k-points, 2,268-point k-mesh for the optics, 160 bands): 6.0 min on 16 vCPUs (AMD EPYC).", "r²SCAN single point with independent-particle optics (8 atoms, 84 k-points, 2,268-point k-mesh for the optics, 80 bands): 65 s on 16 vCPUs (Intel Xeon).", "r²SCAN single point with independent-particle optics (8 atoms, 84 k-points, 80 bands, k·p interpolation between the k-points): 57 s on 4 vCPUs (Intel Xeon).", "Together these used 2.1 vCPU-hours."]}}